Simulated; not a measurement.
{"formula": "CsH2PO4", "space_group": "P2_1", "property": "piezoelectric response", "method": {"name": "r²SCAN, from the Berry phases and stresses of strained cells, the Born charges and the vibrations at Γ, at 0 K", "program": "dft", "known_error": "In our tests of r²SCAN on three crystals like wurtzite, d₃₃ was 2 to 20% from the measured one, and a soft crystal's coefficients, or those whose electrons' and atoms' parts largely cancel, can be much further off."}, "notes": ["The H nuclei's zero-point motion is left out, and can change the response greatly where a hydrogen bond is short or a group of atoms turns easily.", "The coefficients are the independent ones of one domain, in Voigt's notation, with x along a and y in the plane of a and b. e is for a held strain, and d for a free crystal. Both change sign in the inverted crystal.", "The remaining notes are on the crystal's structure and ground state.", "The gap in r²SCAN is typically 20 to 30% too narrow, by our tests."], "caution": "Some of these results are doubtful; see the notes after them.", "structure": {"cell": {"a": 4.917, "b": 6.312, "c": 7.988, "beta": 108.83}, "sites": [["Cs", "2a", 0.0235, 0, 0.2648], ["H", "2a", 0.1771, 0.4931, 0.3542], ["H", "2a", 0.5146, 0.2337, -0.0284], ["P", "2a", 0.4719, 0.9871, 0.7622], ["O", "2a", 0.1515, 0.9944, 0.6761], ["O", "2a", 0.3923, 0.4956, 0.392], ["O", "2a", 0.4135, 0.2964, 0.1211], ["O", "2a", 0.413, 0.6988, 0.1323]], "relaxed_in": "r²SCAN", "starting_structure": "a measured one, of the deuterated compound, from the Crystallography Open Database"}, "values": {"largest_longitudinal_e_C_per_m2": 0.09, "largest_longitudinal_d_pC_per_N": 4.1, "largest_shear_d_pC_per_N": 7.2, "size_of_hydrostatic_d_pC_per_N": 2.8, "largest_longitudinal_g_mV_m_per_N": 78.8, "largest_thickness_coupling_k2_percent": 0.5, "largest_shear_thickness_coupling_k2_percent": 0.9, "largest_clamped_film_e31f_C_per_m2": 0.09, "largest_harvesting_figure_GPa": 0.16, "e_C_per_m2": {"e14": 0.0, "e16": -0.02, "e21": -0.02, "e22": -0.01, "e23": -0.1, "e25": 0.01, "e34": -0.06, "e36": -0.01}, "d_pC_per_N": {"d14": -0.1, "d16": -2.0, "d21": -0.3, "d22": 1.5, "d23": -4.0, "d25": 5.8, "d34": -7.0, "d36": -2.1}, "elastic_constants_GPa": {"C11": 82.0, "C12": 12.7, "C13": 9.7, "C22": 32.7, "C23": 14.1, "C33": 34.4, "C44": 9.6, "C55": 5.0, "C66": 9.2, "C15": 3.9, "C25": 0.1, "C35": 3.7, "C46": -2.0}}, "ground_state": {"method": "r²SCAN", "program": "dft", "energy_above_hull_meV_per_atom": 0, "magnetic_order": "none"}, "notes_on_the_results": {"notes": ["The longitudinal e is largest in size along (x, y, z) = (−0.05, 0.59, 0.80), at −0.09 C/m². Of that, −0.02 comes from the electrons with the atoms held, and −0.07 from the atoms' shifts, to which the vibration at 1146 cm⁻¹ (55% O and 40% P, by kinetic energy) gives −0.08.", "A plate's most nearly longitudinal thickness vibration has a coupling k² of up to 0.5%, with the plate's normal along (x, y, z) = (−0.07, 0.59, 0.81). Along it, the static permittivity with the cell held is 5.8, and the stiffness against stretching is 33 GPa. A shear thickness vibration's k² is up to 0.9%, with the normal along (x, y, z) = (0.21, 0.00, 0.98). Its motion is along (x, y, z) = (0.00, 1.00, 0.00), with an e of 0.06 C/m² in size and a stiffness at zero field of 8.8 GPa. The static permittivity along that normal is 5.5.", "In a film that its substrate holds in the plane, the transverse coefficient e₃₁,f, which is the charge on its faces for a stretch in the plane, is up to 0.09 C/m² in size, with the film's normal along b. With that normal, e₃₁,f is −0.09 C/m² for a stretch along (x, y, z) = (−0.17, 0.00, 0.99), against −0.02 for one across that. Of the −0.09, +0.02 comes from the electrons with the atoms held, and −0.11 from the atoms' shifts, to which the vibration at 946 cm⁻¹ (59% O and 39% P, by kinetic energy) gives −0.22. The harvesting figure e₃₁,f²/ε is up to 0.16 GPa, with the normal along b, where the film's relative permittivity is 6.2.", "In size, the largest longitudinal d is 4.1 pC/N, along (x, y, z) = (−0.16, 0.54, 0.82). The largest voltage coefficient g of a plate with electrodes on its faces, which is d over the free crystal's permittivity, both along its normal, is 78.8 mV m/N, along (x, y, z) = (−0.14, 0.53, 0.83). The largest shear coefficient of any cut is 7.2 pC/N in size, with the field along (x, y, z) = (0.21, 0.00, 0.98), and the shear in a plane that contains the field. The hydrostatic coefficient, which is the polarisation that an equal pressure on all sides gives, is 2.8 pC/N in size. For a field along the polar axis, in whichever sense gives the larger result, the least of the three principal strain coefficients is −1.5 pC/N.", "Without the outer atoms of its molecular groups or complex anions, the crystal is within 0.2 Å of having an inversion centre. So the effect rests on the orientation that those have here."]}, "run_times": {"this_property": ["r²SCAN DFPT Γ-point phonons, permittivity and Born charges with their ground state (16 atoms, 40 k-points, further k-points of its own for the field's response): 33 s on 16 vCPUs (AMD EPYC).", "r²SCAN single point with Berry-phase polarisation, 9 runs (16 atoms, 80 k-points): 19 to 27 s each on 4 vCPUs (AMD EPYC), summing to 3.4 min.", "Together these used 22 vCPU-minutes."]}}